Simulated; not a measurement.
{"formula": "Pd5Sn3", "space_group": "Cmmm", "property": "relaxed structure and formation energy", "method": {"name": "r²SCAN", "program": "dft", "known_error": "On alloys and other crystals with few anions or none in our tests, it missed measured formation enthalpies by 0.05 eV per atom and volumes by 1.5% on average. Its competing phases and elements may have used any of our builds. Put on one zero, their energies agreed within 0.13 meV per atom in nine of ten, but about one magnetic run in fifty ended in another state."}, "notes": ["A learned potential took the relaxation's first steps, and DFT finished it. No distortion of lower symmetry was looked for, except any that an order of spins or orbitals brings, so the crystal may be unstable against one.", "The values with spin–orbit coupling rest on a further run, with no atom moved. All the others leave it out.", "The hull is built from a list of measured and predicted phases of these elements, in the same method. Most of those were relaxed by a learned potential and then loosely by DFT, which in a few left the potential's cell as it was.", "In our tests the cohesive energies of 22 transition metals missed by 0.4 eV per atom on average, and a compound carries its elements' errors in proportion.", "The states at the Fermi level are averaged over about 0.1 eV.", "A label such as Pd1 counts that element's sites, in the structure's order.", "The formation energy is relative to fcc Pd (ferromagnetic in r²SCAN, unlike the real metal; the moments lower that metal by about 10 meV per Pd atom) and grey Sn.", "r²SCAN puts grey tin, the reference for Sn, about 0.1 eV per atom too far below white tin, the metal (against the real difference in Mehl et al., arXiv:2010.07168). So a metal's formation energy can be about 0.1 eV too high for each Sn atom, as our fit to measured intermetallics also finds, with a wide scatter. That changes its energy above the hull only where elemental Sn is a competing phase."], "structure": {"cell": {"a": 7.281, "b": 8.64, "c": 4.356}, "sites": [["Pd", "2a", 0, 0, 0], ["Pd", "4e", 0.25, 0.25, 0], ["Pd", "4h", 0.2964, 0, 0.5], ["Sn", "2b", 0.5, 0, 0], ["Sn", "4j", 0, 0.2024, 0.5]], "relaxed_in": "r²SCAN", "before_relaxation": {"source": "a calculated one from the Alexandria database", "space_group": "Cmmm", "cell": {"a": 7.371, "b": 8.678, "c": 4.405}, "sites": [["Pd", "2a", 0, 0, 0], ["Pd", "4e", 0.25, 0.25, 0], ["Pd", "4h", 0.296, 0, 0.5], ["Sn", "2b", 0.5, 0, 0], ["Sn", "4j", 0, 0.2024, 0.5]]}}, "values": {"formation_energy_eV_per_atom": -0.458, "energy_above_hull_meV_per_atom": 65, "cohesive_energy_eV_per_atom": 4.24, "band_gap_eV": 0.0, "states_at_fermi_level_per_eV_per_atom": 0.36, "unenhanced_sommerfeld_coefficient_mJ_per_K2_per_mol_of_atoms": 0.85, "density_g_per_cm3": 10.77, "volume_Å3_per_atom": 17.13, "magnetic_order": "none", "formation_energy_with_spin_orbit_eV_per_atom": -0.451, "band_gap_with_spin_orbit_eV": 0.0, "states_at_fermi_level_with_spin_orbit_per_eV_per_atom": 0.36, "dimensions_of_bonding": 3, "is_polar": false, "nearest_neighbours_Å": {"Pd–Sn": 2.63}, "neighbours": {"Pd1": "4 Sn at 2.79 Å and 8 Pd (4 at 2.82 and 4 at 3.07 Å) [cuboctahedron]", "Pd2": "6 Sn (2 at 2.82 and 4 at 2.87 Å) and 6 Pd (2 at 2.82 and 4 at 3.09 Å) [distorted cuboctahedron]", "Pd3": "6 Sn (2 at 2.63, 2 at 2.78 and 2 at 2.97 Å) and 7 Pd (1 at 2.96, 2 at 3.07 and 4 at 3.09 Å)", "Sn1": "8 Pd (4 at 2.63 and 4 at 2.82 Å) [cube]", "Sn2": "10 Pd at 2.78 to 2.97 Å"}, "shortest_distances_of_other_pairs_Å": {"Sn–Sn": 3.37}, "lowest_mixture_of_other_formulas": [{"formula": "Pd2Sn", "space_group": "Pnma", "share_of_atoms": 0.75, "formation_energy_eV_per_atom": -0.528, "structure_is_from": "the Materials Project"}, {"formula": "PdSn", "space_group": "Pnma", "share_of_atoms": 0.25, "formation_energy_eV_per_atom": -0.503, "structure_is_from": "the Materials Project"}], "energy_above_that_mixture_meV_per_atom": 63}, "notes_on_the_results": {"notes": ["The crystal lies 65 meV per atom above another structure of this formula, one built by analogy with a form of Pd₅Pb₃, in space group C2/c. That structure has a formation energy of −0.523 eV per atom and 17.7 Å³ per atom, and is listed with 16 atoms in its primitive cell. On its own mesh of k-points, that structure's gap is zero in r²SCAN.", "No lower state came from starting with parallel spins."]}, "run_times": {"relaxation_and_ground_state": ["The learned potential PET-MAD, first guess at the structure, which DFT may not use (8 atoms): 14 s on 4 vCPUs (AMD EPYC).", "r²SCAN single point, 5 runs (8 atoms): from 5 s (64 k-points, spin-polarised) to 25 s (686 k-points) on 4 vCPUs, summing to 71 s.", "r²SCAN relaxation, 2 runs (8 atoms): 25 s (288 k-points, 6 steps) and 26 s (686 k-points, 5 steps) on 4 vCPUs.", "r²SCAN single point with band energies (8 atoms, 336 k-points, bands at 272 k-points): 48 s on 4 vCPUs (Intel Xeon Platinum 8488C).", "r²SCAN single point with density of states (8 atoms, 128 k-points, 1,024-point k-mesh for the density of states): 19 s on 4 vCPUs (Intel Xeon 6975P-C).", "r²SCAN+SOC single point with density of states (8 atoms, 128 k-points, 1,024-point k-mesh for the density of states): 51 s on 4 vCPUs (Intel Xeon 6975P-C).", "Together these used 17 vCPU-minutes."]}}